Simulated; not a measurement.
{"formula": "GaSb", "space_group": "P6_3mc", "property": "point defect", "of": {"defect": "interstitial Sb"}, "method": {"name": "HSE06 supercell at one k-point, with the atoms held where r²SCAN+rVV10 left them after a search in PBEsol, and corrected for its size", "program": "VASP 6.6.1, with our DFT code for the band gap and the permittivities, and pydefect 0.10.1 for the correction"}, "notes": ["Each charge's spin was chosen at a k-point that splits degenerate levels, and in PBEsol unless another came close there, so a higher one may be the true one. Only the nearest neighbours are listed, so longer bonds may be left out.", "The remaining notes are on the crystal's structure and ground state.", "The ground state's two gaps alone don't show whether spin–orbit coupling has inverted the bands.", "With spin–orbit coupling a gap in r²SCAN+rVV10 is usually too narrow, unless the bands are inverted, so it needn't be nearer the real one than the gap without."], "caution": "Some of these results are doubtful; see the notes after them.", "values": {"host_band_gap_eV": 0.74, "stable_charges": [1, 0, -1], "transition_levels": [{"charges": "+1/0", "above_valence_band_eV": 0.36, "below_conduction_band_eV": 0.38}, {"charges": "0/-1", "above_valence_band_eV": 0.73, "below_conduction_band_eV": 0.01}]}, "structure": {"cell": {"a": 4.301, "c": 7.094}, "sites": [["Ga", "2b", "1/3", "2/3", 0], ["Sb", "2b", "1/3", "2/3", 0.3737]], "relaxed_in": "r²SCAN+rVV10", "starting_structure": "a calculated one from the Materials Project"}, "ground_state": {"method": "r²SCAN+rVV10", "program": "our DFT code", "energy_above_hull_meV_per_atom": 12, "magnetic_order": "none"}, "notes_on_the_results": {"notes": ["Charges from +1 to −3 were calculated, in a supercell of 48 atoms whose images lie 11.2 Å apart. There, at one mean-value k-point, away from Γ, VASP relaxed 21 defect structures with PBEsol, and then, with r²SCAN+rVV10, the best at each charge that the defect held. A relaxation stops, often at its first step in the second functional, once it is predicted to gain under 4 meV more in the first or 8 meV in the second, and that gain is counted. One that runs out of steps may have up to 50 meV left. The size correction (after Kumagai and Oba) uses a static permittivity of 14.8 to 15.3 by axis. Across a direct gap of only 0.45 eV that permittivity may be too large, and so the correction too small.", "VASP then ran HSE06 on four of the defect's structures and on the perfect cell, with the atoms held. Those are the states that were stable in r²SCAN or might become so, and the hybrid hasn't tested any other charge. The valence-band top is the perfect cell's highest level, moved by r²SCAN's step from its k-point to the true top, and the gap of 0.7 eV is HSE06's by our DFT code. These values leave out spin–orbit coupling, which narrows the ground state's gap by 0.23 eV.", "As the Fermi level rises through the gap, the defect's charge goes from +1 to 0, then −1. (+1/0) lies 0.36 eV above the valence-band top and 0.38 eV below the conduction-band bottom. (0/−1) lies 0.73 eV above the valence-band top and 0.01 eV below the conduction-band bottom.", "Counting from the valence-band top, the study from r²SCAN+rVV10's energies, in the same gap, has (+1/0) at 0.23 eV; (0/−1) at 0.60 eV.", "At a charge of −1, it has 3 Ga at 2.55 to 2.91 Å and 1 Sb at 2.86 Å, and one Sb atom has moved 1.6 Å away from it. At a charge of 0, with one unpaired electron and 53% of the atoms' spin on two Sb, it has 3 Ga at 2.57 to 2.87 Å and 1 Sb at 2.82 Å, and one Sb atom has moved 1.6 Å away from it. At a charge of +1, it has 3 Ga at 2.60 to 2.82 Å and 1 Sb at 2.78 Å, and one Sb atom has moved 1.7 Å away from it.", "At a charge of −3 at least one starting structure didn't settle, or rearranged the whole cell, and is left out.", "The level (0/−1) lies so near the conduction-band bottom that the charge −1 may not be stable.", "The remaining notes are on the crystal's structure and ground state.", "The crystal lies 12 meV per atom above another structure of this formula, one from the Materials Project in space group F-43m.", "In r²SCAN+rVV10, a gap as narrow as this crystal's is often half the real one, or less."], "on_the_method": {"known_error": "This sort of defect wasn't checked systematically, but donors' levels deeper than 0.1 eV were 0.3 eV from measured ones on average, and anion vacancies' 0.5 eV."}}, "run_times": {"this_property": ["Our DFT code, r²SCAN single point, 2 runs (4 atoms): 6 s (108 k-points) and 9 s (486 k-points) on 4 vCPUs.", "Our DFT code, r²SCAN single point with band energies, 2 runs (4 atoms, 245 k-points): 7 s (bands at 15 k-points) and 12 s (bands at 112 k-points) on 4 vCPUs (Intel Xeon).", "Our DFT code, HSE06 single point with band energies (4 atoms, 196 k-points, bands at 2 k-points): 27 s on 16 vCPUs (AMD EPYC).", "Our DFT code, r²SCAN single point with band energies (4 atoms, 196 k-points, bands at 4 k-points): 6 s on 4 vCPUs (AMD EPYC).", "Our DFT code, r²SCAN DFPT Γ-point phonons, permittivity and Born charges with their ground state (4 atoms, 486 k-points, 1,568-point k-mesh for the density and further k-points of its own for the field's response): 68 s on 16 vCPUs (AMD EPYC).", "pydefect, finite-size charge corrections, 26 runs: 2 to 3 s each on 4 vCPUs, summing to 58 s.", "Its runs, timed or not, include those on the perfect crystal, and the semilocal search for the defect's structures."]}}